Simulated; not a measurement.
{"formula": "Sc3ZrTi", "space_group": "Amm2", "property": "a calculation that gave no result", "of": {"calculation": "magnetocrystalline anisotropy", "settings": {"functional": "r2SCAN", "self-consistent": false}}, "method": {"name": "magnetocrystalline anisotropy, for the crystal as relaxed in r²SCAN", "program": "dft"}, "notes": ["The remaining notes are on the crystal's structure and ground state.", "r²SCAN can give a metal moments that are too large, or that the real one lacks, and can choose the wrong order."], "structure": {"cell": {"a": 3.136, "b": 4.963, "c": 14.738}, "sites": [["Sc", "2a", 0, 0, 0], ["Sc", "2a", 0, 0, 0.207], ["Sc", "2b", 0.5, 0, 0.3934], ["Zr", "2b", 0.5, 0, 0.6224], ["Ti", "2a", 0, 0, 0.8009]], "relaxed_in": "r²SCAN", "starting_structure": "a calculated one from the Alexandria database"}, "ground_state": {"method": "r²SCAN", "program": "dft", "energy_above_hull_meV_per_atom": 78, "magnetic_order": "ferrimagnetic"}, "notes_on_the_results": {"notes": ["The anisotropy is not settled, since the spins' response to spin–orbit coupling could not be solved."]}, "run_times": {"this_calculation": ["r²SCAN single point with force-theorem magnetic anisotropy, stopped by an error (5 atoms, 324 k-points, spin-polarised): 36 s on 16 vCPUs (AMD EPYC)."]}}